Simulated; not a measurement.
{"property": "core-level binding energies and their shifts (XPS)", "surface": "bare Co(0001)", "species": "B2H6 (diborane), after a reaction on the surface. It is split into B2H5 (bonded to the surface's Co) and H (bonded to the surface's Co). Within the adsorbate 2 B–H bonds opened.", "structure_from": "r²SCAN+rVV10 in our DFT code relaxed it, after a search with a learned potential. That search was for the whole adsorbate and met this product on the way, so other products may lie lower, and the barrier to it wasn't calculated. In that functional it lies at -2.59 eV from the clean slab and the free adsorbate.", "series": ["Core levels of the products of the adsorption of B2H6 on the close-packed faces of bare metals, changing the metal", "Core levels of the products of the adsorption of B2H6 on the metals, nitrides and oxides that meet in selective deposition, changing the surface"], "slab": "The slab was cut from the bulk crystal, with 4 atomic layers. The lowest 2 are held at the bulk's places. Here its cell has 64 Co, 2 B and 6 H in all, on 0.84 nm², which makes 1.19 of the added species per nm².", "definition": "A binding energy is the energy that takes one electron out of that atom's core shell, with the other electrons relaxed and the nuclei held, as in the main line of an X-ray photoelectron spectrum (XPS). It counts from the Fermi level. For a shift from a gas, the clean face's work function is added. A shift is this line less the other, so that a positive one is a higher binding energy. Its initial-state part is the change in the depth of the shell's Kohn–Sham level without a hole, and its final-state part is the rest, which is negative where the hole is better screened. Satellites, multiplets and vibrations are left out.", "method": "Plane-wave PAW DFT in VASP 6.6.1, in r²SCAN, RPBE and PBEsol, all on that one structure, with a cutoff of 450 eV, real-space projectors, Gaussian smearing of 0.15 eV, a shifted 3×3 mesh, and the Coulomb kernel cut off across the vacuum. The PAW files are Co, B and H. Each energy is the difference of two self-consistent total energies, with and without the hole (ΔSCF). The hole is spherical and has no spin, and the rest of the core is frozen. The runs are spin-polarised, with a free moment. The electron goes to the Fermi level. Our own classical correction, for a charge and its mirror image with the calculated dipole, takes out the repulsion of the hole's periodic images. Charges are Bader's, from critic2, and count the hole's own. They're only a rough guide to a shift, since a hole makes its atom's basin swell, and the border between two atoms of one element moves easily. So a species' gain of Bader electrons overstates what the hole draws from the slab, most of all where its atom is bonded to the surface. A bond here is a distance within about 0.4 Å of the sum of two covalent radii.", "scale": "The calculation gives only differences, so each functional is made to match one measured line of each element, which no shift depends on: B 1s at 199.98 eV in BCl3 gas (as given by Beach, 1985); Co 2p3/2 at 778.06 eV from the Fermi level in CoTe₂ (as given by Shelke et al., 2025).", "known_errors": "Our lab check was on faces of metals, clean and with atoms or small molecules. r²SCAN missed 19 measured shifts of the substrate's own top atoms by 0.07 eV on average, or 20% of their mean size (RPBE by 0.06 eV and PBEsol by 0.06 eV), and by 0.1 at most, and had the right sign in 15 of the 15 of 0.2 eV or more. It missed 34 binding energies by 0.20 eV on average, or 0.05% (RPBE by 0.26 eV and PBEsol by 0.27 eV), and by 0.7 at most. In a change of those from one species or surface to another it missed by 0.29 eV, or 23% of the changes' mean size. That met our own marks. It had no case like this one, with such a species on this sort of substrate, so these values' errors may be larger. The scale of Co is set in a metallic crystal, and carries over to other materials less well. On such scales r²SCAN's binding energies of gases were off from measurements by -0.1 to +0.1 eV for Sn, -1.2 to -0.3 eV for Ti, -1.1 to -0.3 eV for Cr, +0.3 to +0.4 eV for Fe and +0.2 to +0.9 eV for Co (at most 0.3%), and no other element was tested. A distance between such a line and another element's has that error too, and shifts between like compounds should be surer. On the molecules by which we chose the PAW files, r²SCAN's shifts differed on average from those of all-electron PySCF, whose whole core relaxes, by 0.10 eV for B (3%; 5 molecules; 0.12 eV in the final-state part alone) and 0.04 eV for Co (5%; 2 molecules; 0.17 eV in the final-state part alone). In tests on Al, Cu or Ru, a line moved by 0.02 eV on average and 0.07 at most with the holes twice as far apart, at the same coverage (6 holes, in PBEsol); by 0.01 eV on average and 0.02 at most with a finer k-mesh (6 holes, in PBEsol); by 0.04 eV on average and 0.14 at most with a cutoff of 600 eV and exact projectors (6 holes, in r²SCAN). At the top of a tall species the holes' distance moved one by 0.11 eV. No thicker slab of a metal was tested. No shift of a surface species from a free molecule was checked against measurements, and such a one also has the error of the face's vacuum level. The lines are for this coverage, and include the field of the species in the other cells. In three PBEsol tests outside metals, a quarter of the coverage moved a line by 0.14 to 0.37 eV, or 14 to 27% of the species' change to the vacuum level. A line also depends on its structure: bonds 0.02 Å shorter moved one molecule's Hf 4f by 0.22 eV.", "substrate": {"about": "Its own lines are of a hole in a supercell of 36 atoms of the bulk crystal, at the slab's calculated lattice. The scales' crystals have lattices of their own, so even a pure metal's line can differ a little from the one that sets its scale.", "binding_energy_eV": {"Co 2p3/2": {"r²SCAN": 778.42, "RPBE": 778.29, "PBEsol": 778.35}}, "clean_face's_work_function_eV": {"r²SCAN": 5.01, "RPBE": 4.78, "PBEsol": 5.1}, "work_function_with_the_species_in_r²SCAN_eV": 4.73}, "lines": [{"line": "B 1s", "atom": "B1", "which_is": "B in B2H5, bonded to 3 H and B, and to 3 Co of the surface", "atoms_like_it_with_itself": 2, "bond_lengths_ang": {"H": [1.21, 1.28, 1.36], "B": [1.84], "surface Co": [2.1, 2.14, 2.47]}, "height_over_the_clean_face's_outermost_heavy_atom_ang": 1.7, "binding_energy_eV": {"r²SCAN": 188.58, "RPBE": 189.0, "PBEsol": 188.89}, "shifts": [{"from": "free B2H6's B bonded to 4 H and B", "eV": {"r²SCAN": -3.2, "RPBE": -3.32, "PBEsol": -3.01}, "initial-state_part_in_r²SCAN_eV": 0.54, "final-state_part_in_r²SCAN_eV": -3.74}], "in_r²SCAN": {"bader_charge_without_and_with_the_hole_e": [1.16, -0.49], "species'_gain_of_bader_electrons_with_the_hole": 0.92, "range_of_the_like_atoms'_initial-state_shifts_from_this_one_eV": [0.0, 0.08], "correction_for_the_hole's_images_already_included_eV": -0.01}}, {"line": "Co 2p3/2", "atom": "Co2", "which_is": "surface Co bonded to H and 9 Co, and to 2 B of the species", "atoms_like_it_with_itself": 1, "bond_lengths_ang": {"H": [1.74], "Co": "2.41 to 2.52", "species B": [2.1, 2.1]}, "height_over_the_clean_face's_outermost_heavy_atom_ang": 0.0, "doubt": "The atom has a moment, so its measured line is split by the hole's spin, and this is only about the mean of those parts.", "binding_energy_eV": {"r²SCAN": 778.54, "RPBE": 778.38, "PBEsol": 778.41}, "shifts": [{"from": "the substrate's own line", "eV": {"r²SCAN": 0.12, "RPBE": 0.09, "PBEsol": 0.06}, "initial-state_part_in_r²SCAN_eV": -0.01, "final-state_part_in_r²SCAN_eV": 0.13}], "in_r²SCAN": {"bader_charge_without_and_with_the_hole_e": [0.05, -0.05], "moment_without_and_with_the_hole_muB": [1.43, 0.24], "correction_for_the_hole's_images_already_included_eV": 0.0}}, {"line": "Co 2p3/2", "atom": "Co3", "which_is": "surface Co bonded to H and 9 Co", "atoms_like_it_with_itself": 2, "bond_lengths_ang": {"H": [1.71], "Co": "2.38 to 2.48"}, "height_over_the_clean_face's_outermost_heavy_atom_ang": 0.0, "doubt": "The atom has a moment, so its measured line is split by the hole's spin, and this is only about the mean of those parts.", "binding_energy_eV": {"r²SCAN": 778.38, "RPBE": 778.17, "PBEsol": 778.2}, "shifts": [{"from": "the substrate's own line", "eV": {"r²SCAN": -0.04, "RPBE": -0.13, "PBEsol": -0.15}, "initial-state_part_in_r²SCAN_eV": -0.06, "final-state_part_in_r²SCAN_eV": 0.02}], "in_r²SCAN": {"bader_charge_without_and_with_the_hole_e": [0.07, -0.05], "moment_without_and_with_the_hole_muB": [1.81, 0.46], "correction_for_the_hole's_images_already_included_eV": 0.0}}, {"line": "Co 2p3/2", "atom": "Co4", "which_is": "surface Co bonded to H and 9 Co, and to B of the species", "atoms_like_it_with_itself": 2, "bond_lengths_ang": {"H": [1.7], "Co": "2.40 to 2.52", "species B": [2.1]}, "height_over_the_clean_face's_outermost_heavy_atom_ang": 0.0, "doubt": "The atom has a moment, so its measured line is split by the hole's spin, and this is only about the mean of those parts.", "binding_energy_eV": {"r²SCAN": 778.43, "RPBE": 778.29, "PBEsol": 778.33}, "shifts": [{"from": "the substrate's own line", "eV": {"r²SCAN": 0.01, "RPBE": 0.0, "PBEsol": -0.02}, "initial-state_part_in_r²SCAN_eV": -0.11, "final-state_part_in_r²SCAN_eV": 0.12}], "in_r²SCAN": {"bader_charge_without_and_with_the_hole_e": [0.06, -0.04], "moment_without_and_with_the_hole_muB": [1.66, 0.45], "correction_for_the_hole's_images_already_included_eV": 0.0}}, {"line": "Co 2p3/2", "atom": "Co5", "which_is": "surface Co bonded to 9 Co, and to B of the species", "atoms_like_it_with_itself": 2, "bond_lengths_ang": {"Co": "2.45 to 2.51", "species B": [2.33]}, "height_over_the_clean_face's_outermost_heavy_atom_ang": 0.1, "doubt": "The atom has a moment, so its measured line is split by the hole's spin, and this is only about the mean of those parts.", "binding_energy_eV": {"r²SCAN": 778.3, "RPBE": 778.11, "PBEsol": 778.17}, "shifts": [{"from": "the substrate's own line", "eV": {"r²SCAN": -0.12, "RPBE": -0.18, "PBEsol": -0.18}, "initial-state_part_in_r²SCAN_eV": -0.14, "final-state_part_in_r²SCAN_eV": 0.02}], "in_r²SCAN": {"bader_charge_without_and_with_the_hole_e": [0.12, -0.01], "moment_without_and_with_the_hole_muB": [1.89, 0.54], "correction_for_the_hole's_images_already_included_eV": 0.0}}], "agreement_of_the_functionals": {"shifts_whose_sign_they_agree_on": 2, "shifts_whose_sign_they_disagree_on": 0, "other_shifts_within_0.1_eV_of_zero_in_one_or_more": 3, "their_mean_span": "0.12 eV, or 17% of the shifts' mean size"}, "clean_face's_top_atoms'_binding_energies_in_r²SCAN_eV": ["Co bonded to 9 Co, 0.0 Å deep: 778.28", "Co bonded to 12 Co, 1.9 Å deep: 778.47"], "structure": {"about": "In Å, with z along the outward normal. The atoms with lines are numbered, and the rest of the species and the slab's nearest atoms follow.", "cell_ang": [[9.853, 0.0, 0.0], [-4.927, 8.533, 0.0], [0.0, 0.0, 19.0]], "atoms": ["B1 0.00 0.00 0.00", "Co2 -0.86 -0.90 -1.69", "Co3 -4.56 5.47 -1.73", "Co4 -2.11 1.29 -1.72", "Co5 -3.33 -0.91 -1.61", "B -1.84 0.02 -0.07", "H -2.24 1.24 -0.02", "H -2.70 -0.73 0.39", "H 0.77 -0.73 0.59", "H -0.98 0.10 0.93", "H 0.41 1.21 0.05", "H -5.78 6.16 -0.76", "Co 0.38 1.27 -1.68", "Co -4.57 4.09 -3.67", "Co -3.34 6.24 -3.64", "Co 1.60 -0.91 -1.65", "Co -0.87 1.95 -3.66", "Co -3.33 1.96 -3.67", "Co 0.36 -0.16 -3.63", "Co -2.11 -0.17 -3.63", "Co -3.33 3.39 -1.76", "Co -5.80 6.23 -3.68", "Co -3.33 -2.29 -3.64", "Co -4.56 -3.02 -1.75", "Co -5.79 3.36 -1.75", "Co -0.86 3.40 -1.76", "Co -2.10 5.52 -1.75", "Co -4.57 1.24 -1.76", "Co -5.79 -0.90 -1.74", "Co -7.02 5.48 -1.74", "Co -4.56 -0.18 -3.65", "Co -7.01 1.24 -1.75", "Co -8.26 3.39 -1.75", "Co -2.11 4.10 -3.67", "Co -7.03 4.09 -3.67"]}, "run_times": ["the ground state of a slab in VASP, in PBEsol and then RPBE and then r²SCAN (72 atoms): 5,125 s on 16 vCPUs (AMD EPYC).", "a core hole of a slab in VASP, in PBEsol and then RPBE and then r²SCAN, 5 runs (72 atoms): 3,661 to 6,856 s each on 16 vCPUs (AMD EPYC)."]}